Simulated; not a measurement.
{"title": "Ordered monolayers of R–COOH (R = ethyl) on bare monoclinic WO₃(001)", "method": "Plane-wave PAW DFT in VASP 6.6.1, at 0 K with no vibrations. rev-vdW-DF2 relaxed the structures, and r²SCAN+rVV10, optB88-vdW and BEEF-vdW are single points on those. The three vdW-DFs use VASP's recommended PAW datasets at 500 eV, and r²SCAN+rVV10 harder ones at 600 eV. The single points have real-space projectors, a dipole correction and on a metal a finer mesh of k-points than the relaxations. Smearing is Gaussian, of 0.15 eV on a metal and otherwise 0.03, and energies are extrapolated to none. At each density, rigid molecules with extended chains were packed from random starts, the learned potential PET-MAD-S with D3 relaxed and varied the best of those, and DFT relaxed the lowest few. The free molecule is the lowest of up to four conformers, with its chain extended. A second search on the potential began from the lowest arrangements of the heads and their protons that it had found with ethyl tails.", "known_errors": "This kind of calculation missed our marks against measured monolayers, each of which was compared at its measured density, or else at the one with the lowest energy per molecule. For 33 layers the change of work function was off by 0.5 to 0.6 eV (69 to 87%, by the functional), mostly too negative, which is about as poor as guessing one value. Only 8 of those were measured from a clean face, and there rev-vdW-DF2 was off by 0.4 eV (56%). The tilts of 22 were off by 23° (109%), mostly too large. The thicknesses of 13 were off by 18%, and the densities of 18 by 19%, both mostly too small. The energies are unchecked. A second, harder search of 55 random layers found a packing over 0.1 eV lower for 3 of them, by up to 0.3 eV (16%). It moved their changes of work function, which depend strongly on the packing, by about 0.14 eV (12%) on average, and by up to 1.6 eV. Finer k-points moved 16 layers' energies by at most 0.02 eV (0.3% on average). The layer is a perfect crystal with at most three molecules in its cell, on a flat face. So small a cell can space the heads unevenly, which overstates a layer's crowding. A real layer has disordered chains, domains and pinholes, and may rebuild the face, as thiolates do on Cu, Ag and Au by binding adatoms. The search started from the stated form of the head, with acidic protons free to move, so another form may be lower. No barrier to forming the layer, or to its falling apart, was calculated. The energies leave out the entropy that a gas loses on binding, and any solvent, so they don't by themselves say which density forms. ", "face": {"name": "bare monoclinic WO₃(001)", "made": "The slab was cut from the bulk crystal, with 4 layers of octahedra, of which the lowest 2 are held. Half of the outer W keep their upright O. Its back is bare and relaxed. It keeps the lattice constants of r²SCAN+rVV10, and was relaxed again in each layer's own cell.", "caveat": "The crystal's relaxed lattice is up to 2.5% from the measured one (Acta Cryst. B 25, 1420), and the slab's W planes lie 3 to 4% further apart than in that relaxed crystal."}, "molecule": {"formula": "C₃H₆O₂", "smiles": "OC(=O)CC", "R": "ethyl"}, "equation": "R–COOH → RCOO* + H*", "notation": "* marks what is on the face, and a negative energy is downhill from the clean face and the gas. The H* is on one of the face's anions. A tilt is from the face's normal, and the thickness runs from the clean face's highest atom to each molecule's highest, both other than H, and is averaged over the cell's molecules. The change of work function is that of the vacuum level over the face, against that under the slab. It leaves out band bending.", "layers": [{"molecules_per_nm²": 3.69, "area_per_molecule_Å²": 27.1, "molecules_in_the_cell": 2, "k_points": "2×2", "energy_of_the_equation_per_molecule_eV": {"rev-vdW-DF2": -1.39, "r²SCAN+rVV10": -1.5, "optB88-vdW": -1.57, "BEEF-vdW": -0.95}, "energy_per_area_in_rev-vdW-DF2_eV_per_nm²": -5.1, "change_of_work_function_eV": {"rev-vdW-DF2": -2.03, "r²SCAN+rVV10": -2.07, "optB88-vdW": -2.03, "BEEF-vdW": -2.02}, "thickness_Å": 2.7, "each_molecule's_bonds_to_the_face_Å": ["O–W 2.24", "O–W 2.21"], "packings_relaxed_with_the_potential": 433, "DFT's_other_packings_above_it_eV_per_molecule": [0.0, 0.04], "doubts": ["Some of these results are doubtful; see the notes after them."], "notes_on_the_results": {"doubts": ["Protons moved as it relaxed. In each cell the molecules have given none to the face, where by the equation they give 2. The values are of the relaxed structure."]}}, {"molecules_per_nm²": 1.84, "area_per_molecule_Å²": 54.2, "molecules_in_the_cell": 1, "k_points": "2×2", "energy_of_the_equation_per_molecule_eV": {"rev-vdW-DF2": -1.38, "r²SCAN+rVV10": -1.48, "optB88-vdW": -1.54, "BEEF-vdW": -0.98}, "energy_per_area_in_rev-vdW-DF2_eV_per_nm²": -2.5, "change_of_work_function_eV": {"rev-vdW-DF2": -1.43, "r²SCAN+rVV10": -1.46, "optB88-vdW": -1.43, "BEEF-vdW": -1.42}, "thickness_Å": 1.8, "each_molecule's_bonds_to_the_face_Å": ["O–W 2.19"], "packings_relaxed_with_the_potential": 201, "DFT's_other_packings_above_it_eV_per_molecule": [0.01, 0.05], "doubts": ["Some of these results are doubtful; see the notes after them."], "notes_on_the_results": {"doubts": ["Protons moved as it relaxed. In each cell the molecules have given none to the face, where by the equation they give 1. The values are of the relaxed structure."]}}], "between_the_densities": {"molecules_per_nm²_with_the_lowest_energy_per_molecule": {"rev-vdW-DF2": 3.69, "r²SCAN+rVV10": 3.69, "optB88-vdW": 3.69, "BEEF-vdW": 1.84}, "one_density_is_within_0.05_eV_of_the_lowest_in_every_method": true, "energy_of_each_added_molecule_eV": {"from 1.84 to 3.69 per nm²": {"rev-vdW-DF2": -1.4, "r²SCAN+rVV10": -1.5, "optB88-vdW": -1.6, "BEEF-vdW": -0.9}}, "note": "An added molecule's energy is a small difference between two layers, which magnifies their errors several times."}, "structure_of_one_layer": {"molecules_per_nm²": 3.69, "cell_Å": [[5.187, 5.208, 0.0], [-5.229, 5.208, 0.0], [0.0, 0.0, 42.0]], "atoms_Å": ["O -0.80 6.32 1.00 held", "O -1.10 1.44 1.01 held", "O 2.88 4.85 2.70 held", "O -2.56 7.49 2.78 held", "O -4.86 5.13 2.78 held", "W 4.05 6.33 2.66 held", "W -1.08 6.26 2.66 held", "O -2.29 4.81 2.75 held", "O 0.05 7.77 3.19 held", "W -3.74 3.76 3.41 held", "W 1.56 3.66 3.41 held", "O 0.37 5.11 3.17 held", "O 2.63 7.51 3.17 held", "O 0.11 2.53 3.24 held", "O 4.07 5.95 4.96 held", "O -1.42 6.23 4.98 held", "O 1.92 3.69 5.10 held", "O -3.69 4.07 5.10 held", "O 0.40 7.39 6.67 held", "O -2.21 2.54 6.73 held", "O 0.05 4.71 6.72 held", "W -1.01 6.20 6.66 held", "W -1.07 1.10 6.66 held", "O 0.46 2.13 6.73 held", "O 2.63 5.15 7.22 held", "W 1.60 3.62 7.29 held", "W -3.71 3.69 7.29 held", "O -0.02 9.96 7.22 held", "O -2.19 7.70 7.23 held", "O -2.53 5.11 7.28 held", "O -0.68 6.24 8.86 held", "O -0.98 1.37 8.87 held", "O 1.51 8.45 9.00", "O 1.20 3.57 9.01", "O 3.13 4.65 10.55", "O -2.55 7.25 10.66", "O -4.63 5.12 10.63", "W 4.23 6.15 10.59", "W -1.02 6.17 10.59", "O -2.03 4.60 10.62", "O 0.03 7.74 11.13", "W 1.60 8.75 11.17", "W 1.59 3.59 11.16", "O 0.56 5.15 11.10", "O 2.68 7.23 11.13", "O 0.09 2.48 11.21", "O 4.24 5.75 12.76", "O -1.30 6.05 12.78", "O 2.01 3.60 12.88", "O -3.52 3.92 12.89", "O 0.61 7.20 14.41", "O -1.96 2.44 14.52", "O 0.15 4.54 14.63", "W -0.90 6.11 14.49", "W 4.30 6.12 14.49", "O 0.69 1.94 14.52", "O 2.75 5.07 15.05", "W 1.72 3.50 15.08", "W 1.68 8.72 15.06", "O 0.11 9.78 15.05", "O -1.95 7.64 14.96", "O -2.41 5.03 15.12", "O 1.70 8.25 16.76", "O 1.44 3.35 16.81", "O -6.04 6.54 16.69", "C -5.51 5.96 17.66", "O -4.44 6.48 18.24", "C -6.05 4.69 18.23", "C -5.40 4.20 19.52", "H -5.95 3.94 17.42", "H -7.14 4.84 18.34", "H -5.88 3.26 19.85", "H -4.33 4.00 19.37", "H -5.51 4.94 20.33", "O 0.95 6.32 18.34", "C -0.11 5.80 17.77", "O -0.51 6.23 16.66", "C -0.87 4.74 18.52", "C -0.22 4.26 19.81", "H -1.03 3.92 17.80", "H -1.87 5.16 18.69", "H -0.84 3.47 20.27", "H 0.78 3.84 19.63", "H -0.12 5.08 20.54", "H 1.32 7.06 17.73", "H 1.07 2.11 17.71"]}, "run_times": ["rev-vdW-DF2 relaxation of a molecule in VASP, with the learned potential PET-MAD-S choosing the steps, 2 runs (11 atoms): 170 to 171 s each on 32 vCPUs (AMD EPYC, Intel Xeon).", "single points of a molecule in VASP, in rev-vdW-DF2, optB88-vdW, BEEF-vdW (11 atoms): 216 s on 32 vCPUs (AMD EPYC).", "single points of a molecule in VASP, in r²SCAN+rVV10 (11 atoms): 245 s on 32 vCPUs (AMD EPYC).", "search over packings with the learned potential PET-MAD-S and D3, 5 runs (86 atoms): 716 to 1,752 s each on 32 vCPUs (AMD EPYC, Intel Xeon).", "rev-vdW-DF2 relaxation in VASP, with the learned potential PET-MAD-S choosing the steps, 9 runs (64 to 86 atoms): 776 to 2,828 s each on 32 vCPUs (AMD EPYC, Intel Xeon).", "single points in VASP, in rev-vdW-DF2, optB88-vdW, BEEF-vdW, 3 runs (64 to 86 atoms): 479 to 685 s each on 32 vCPUs (AMD EPYC, Intel Xeon).", "single points in VASP, in r²SCAN+rVV10, 3 runs (64 to 86 atoms): 677 to 1,087 s each on 32 vCPUs (AMD EPYC, Intel Xeon).", "single points in VASP, in rev-vdW-DF2, with spin, 2 runs (75 to 86 atoms): 436 to 605 s each on 32 vCPUs (AMD EPYC, Intel Xeon).", "search over packings with the learned potential PET-MAD-S and D3, 5 runs (75 atoms): 401 to 649 s each on 16 vCPUs (AMD EPYC, Intel Xeon)."]}